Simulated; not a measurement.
{"series": "CHCHC(C)O* → CCHC(C)O* + H*, on the clean faces of conductors", "what_changes": "the face", "about": "These values are gathered from the members' own records, and the series may have further members that aren't given here. A pair of members is compared in the methods that have both. The methods disagree on it if two put it in opposite orders, each by more than any stated margin, and it's otherwise too close to tell if one is within that margin. Signs are counted likewise. A percentage is null where the mean size is within the margin. Agreement between methods doesn't show that they're right.", "quantities": [{"quantity": "the reaction's energy, in eV", "methods_and_checks": ["Plane-wave PAW DFT. rev-vdW-DF2 made the structures and vibrations, from starts that learned potentials proposed, and r²SCAN+rVV10, optB88-vdW and RPBE are single points on those structures. optB88-vdW is close kin to rev-vdW-DF2, so their agreement shows little, and RPBE has no dispersion, so it binds large fragments too weakly. A star marks what is adsorbed. Each fragment is alone in its cell on a clean face, where a film that grows is crowded and rough. Energies are electronic, with no zero-point energy unless they say so. Against 9 binding energies of H, O and small molecules on Ru, Rh and Ir, derived from measurements, the mean absolute error was 0.33 eV (29% of the mean size) in rev-vdW-DF2, 0.49 (43%) in r²SCAN+rVV10, 0.33 (29%) in optB88-vdW and 0.29 (25%) in RPBE. In rev-vdW-DF2, all of them were too strong. RPBE's error is mostly that of NH₃ and two alkanes, which it binds too weakly or not at all. In rev-vdW-DF2, 7 differences between them of over 0.2 eV (0.61 on average) were 25% off, and 100% had the right sign. So rev-vdW-DF2 missed our pass mark (0.2 eV and 25%, with differences under 50% off and 85% right in sign). Trends between faces are barely tested. No measured case had a halogen, a precursor or a large ligand, or was on Mo or a compound."], "members": [{"member": "Mo(321)", "rev-vdW-DF2": -0.33, "r²SCAN+rVV10": -0.41, "optB88-vdW": -0.34, "RPBE": -0.37}, {"member": "Ru(10-15)", "rev-vdW-DF2": -0.36, "r²SCAN+rVV10": -0.41, "optB88-vdW": -0.31, "RPBE": -0.39}], "agreement": {"margin": 0.05, "all methods but RPBE": {"on_each_member's_sign": {"agree": 2, "disagree": 0}, "on_each_pair's_order": {"agree": 0, "disagree": 0, "too_close_to_tell": 1}}, "all methods": {"on_each_member's_sign": {"agree": 2, "disagree": 0}, "on_each_pair's_order": {"agree": 0, "disagree": 0, "too_close_to_tell": 1}}, "r²SCAN+rVV10 against rev-vdW-DF2": {"on_each_member's_sign": {"agree": 2, "disagree": 0}, "on_each_pair's_order": {"agree": 0, "disagree": 0, "too_close_to_tell": 1}, "mean_difference": -0.065, "mean_absolute_difference_as_percent_of_the_mean_size": 18.8, "mean_absolute_difference_in_changes_between_members_as_percent_of_their_mean_size": null}, "optB88-vdW against rev-vdW-DF2": {"on_each_member's_sign": {"agree": 2, "disagree": 0}, "on_each_pair's_order": {"agree": 0, "disagree": 0, "too_close_to_tell": 1}, "mean_difference": 0.02, "mean_absolute_difference_as_percent_of_the_mean_size": 8.7, "mean_absolute_difference_in_changes_between_members_as_percent_of_their_mean_size": null}, "RPBE against rev-vdW-DF2": {"on_each_member's_sign": {"agree": 2, "disagree": 0}, "on_each_pair's_order": {"agree": 0, "disagree": 0, "too_close_to_tell": 1}, "mean_difference": -0.035, "mean_absolute_difference_as_percent_of_the_mean_size": 10.1, "mean_absolute_difference_in_changes_between_members_as_percent_of_their_mean_size": null}}}, {"quantity": "the barrier, as the rise from the reactants to the highest of them, the top and the products, in eV", "methods_and_checks": ["Plane-wave PAW DFT. rev-vdW-DF2 made the structures and vibrations, from starts that learned potentials proposed, and r²SCAN+rVV10, optB88-vdW and RPBE are single points on those structures. optB88-vdW is close kin to rev-vdW-DF2, so their agreement shows little, and RPBE has no dispersion, so it binds large fragments too weakly. A star marks what is adsorbed. Each fragment is alone in its cell on a clean face, where a film that grows is crowded and rough. Energies are electronic, with no zero-point energy unless they say so. Against 15 barriers of small molecules on Ru, Rh, Ir and NiAl, derived from measurements (three are those of functionals that match molecular beams, one of them RPBE), the mean absolute error was 0.41 eV (46% of the mean size) in rev-vdW-DF2, 0.50 (55%) in r²SCAN+rVV10, 0.35 (39%) in optB88-vdW and 0.16 (18%) in RPBE. On average rev-vdW-DF2 put the 7 from the gas 0.56 eV (77%) too low, the 5 splittings on the surface 0.29 eV (31%) too low and the 3 recombinations 0.28 eV (22%) too high. In rev-vdW-DF2, 29 differences between them of over 0.2 eV (0.87 on average) were 58% off, and 86% had the right sign. So rev-vdW-DF2 missed our pass mark (0.2 eV and 25%, with differences under 50% off and 85% right in sign). RPBE met it. Trends between faces are barely tested. No measured case had a halogen, a precursor or a large ligand, or was on Mo or a silicide."], "members": [{"member": "Mo(321)", "rev-vdW-DF2": 0.52, "r²SCAN+rVV10": 0.51, "optB88-vdW": 0.55, "RPBE": 0.43}, {"member": "Ru(10-15)", "rev-vdW-DF2": 0.32, "r²SCAN+rVV10": 0.35, "optB88-vdW": 0.34, "RPBE": 0.31}], "agreement": {"margin": 0.05, "all methods but RPBE": {"on_each_member's_sign": {"agree": 2, "disagree": 0}, "on_each_pair's_order": {"agree": 1, "disagree": 0}}, "all methods": {"on_each_member's_sign": {"agree": 2, "disagree": 0}, "on_each_pair's_order": {"agree": 1, "disagree": 0}}, "r²SCAN+rVV10 against rev-vdW-DF2": {"on_each_member's_sign": {"agree": 2, "disagree": 0}, "on_each_pair's_order": {"agree": 1, "disagree": 0}, "mean_difference": 0.01, "mean_absolute_difference_as_percent_of_the_mean_size": 4.8, "mean_absolute_difference_in_changes_between_members_as_percent_of_their_mean_size": 20.0}, "optB88-vdW against rev-vdW-DF2": {"on_each_member's_sign": {"agree": 2, "disagree": 0}, "on_each_pair's_order": {"agree": 1, "disagree": 0}, "mean_difference": 0.025, "mean_absolute_difference_as_percent_of_the_mean_size": 6.0, "mean_absolute_difference_in_changes_between_members_as_percent_of_their_mean_size": 5.0}, "RPBE against rev-vdW-DF2": {"on_each_member's_sign": {"agree": 2, "disagree": 0}, "on_each_pair's_order": {"agree": 1, "disagree": 0}, "mean_difference": -0.05, "mean_absolute_difference_as_percent_of_the_mean_size": 11.9, "mean_absolute_difference_in_changes_between_members_as_percent_of_their_mean_size": 40.0}}}]}